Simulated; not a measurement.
{"formula": "KTl2ReF8", "space_group": "P2/m", "property": "refractive index and optical absorption", "method": {"name": "r²SCAN by independent particles, moved to HSE06's gap, without excitons, local fields, phonons or spin–orbit coupling", "program": "dft", "known_error": "We have no test on magnets, and in our tests on 54 other crystals with direct gaps over 1.2 eV, it missed the refractive index measured below the gap by 3% on average."}, "notes": ["Spin–orbit coupling, which is left out, may change the gap and this spectrum.", "The onsets share the error of HSE06's gap. In our one test on a magnet of a 4d or 5d metal HSE06's gap was about 2 eV wider than the measured one, and in 44 magnetic insulators of 3d metals it missed by 0.7 eV on average.", "The remaining notes are on the crystal's structure and ground state.", "The magnetic orders were compared without spin–orbit coupling, which is strong on Re, and can change which is lowest.", "r²SCAN can choose the wrong magnetic order, or give one to a crystal that really has none."], "caution": "Some of these results are doubtful; see the notes after them.", "structure": {"cell": {"a": 4.743, "b": 7.895, "c": 6.611, "beta": 94.59}, "sites": [["K", "1a", 0, 0, 0], ["Tl", "2l", 0.5, 0.2405, 0.5], ["Re", "1b", 0, 0.5, 0], ["F", "2m", 0.4209, 0, 0.2753], ["F", "2n", 0.3445, 0.5, 0.1579], ["F", "4o", 0.1175, 0.3198, 0.8332]], "relaxed_in": "r²SCAN", "starting_structure": "a calculated one from the Alexandria database"}, "values": {"refractive_index_at_long_wavelengths": 1.66, "electronic_permittivity": 2.77, "refractive_index_at_589_nm": 1.92, "refractive_index_at_589_nm_by_polarisation": {"at 32° from a": 1.62, "along b": 1.76, "at 36° from c": 2.31}, "birefringence_at_long_wavelengths": 0.136, "birefringence_at_589_nm": 0.692, "abbe_number": null, "onset_of_direct_absorption_at_1_per_μm_eV": 2.09, "onset_above_band_gap_eV": 0.45, "onset_of_direct_absorption_at_10_per_μm_eV": 5.78, "direct_absorption_at_589_nm_per_μm": 2.0, "efficiency_of_an_ideal_solar_cell_0.5_μm_thick_by_direct_absorption_percent": 15.7}, "ground_state": {"method": "r²SCAN", "program": "dft", "energy_above_hull_meV_per_atom": 80, "magnetic_order": "antiferromagnetic", "kind_of_order_is_decided_in_this_method": false}, "notes_on_the_results": {"notes": ["Every transition is moved up by 1.14 eV, which makes the least direct gap 1.65 eV, as in HSE06. That is also its band gap, to within 0.02 eV.", "The transition across r²SCAN's least direct gap is forbidden or nearly so: its Kane energy 2|p|²/m is under 0.01 eV. No transition at that point up to 3.0 eV higher has a mean Kane energy of 1 eV.", "Direct absorption that is under 1 per μm, but can still matter in a thick piece, begins at the least direct gap of 1.65 eV.", "Some polarisation reaches 1 per μm at 2.07 eV, and at 3.36 eV all of them do, a spread of 1.29 eV. The first polarisation lies at 35° from c and the last at 37° from a, 84° apart. In between, the strongest absorption falls back to 0.76 per μm, at 2.74 eV.", "Up to 9 eV, the mean ε₂, smoothed by 0.1 eV, has 8 peaks, of which the lowest in energy and the most prominent are 0.82 at 2.3 eV, 0.51 at 3.1 eV, 3.0 at 7.8 eV and 2.3 at 8.8 eV.", "Light of 589 nm lies above the direct gap, so the index there is the real part of a complex one, which we haven't tested and which can change fast with the wavelength. The mean index doesn't rise from 656 nm to 486, where it is 1.75 and 1.61, so it has no Abbe number.", "Sunlight (AM1.5G) offers 24.5 mA/cm² above the band gap of 1.64 eV, of which a film 500 nm thick on a mirror, with no reflection at its front, absorbs 12.9. With only the radiative loss of a perfect absorber with that gap, a film's efficiency would be 15.7%. That is as uncertain as the absorption near the edge.", "The shift exceeds the gap that it corrects, so the strength of the absorption near the edge is uncertain. Where that absorption is strong, the index is uncertain too, even at long wavelengths. In a magnet one shift for all transitions is crude, and those within an ion's own shell, which colour many such crystals, are missing. With Tl, spin–orbit coupling could lower the edge by anything from almost nothing to about 1.2 eV, and no value from this spectrum is corrected for that. If p, d or f levels of Tl and Re form a band edge, spin–orbit coupling mixes them, which can brighten a weak or forbidden transition, though not one that parity forbids, and can shrink the spread between polarisations.", "The remaining notes are on the crystal's structure and ground state.", "The magnetic order is undecided, since the lowest states are too close to rank with confidence.", "The gap depends on the order: in r²SCAN and on the same k-points, another state, with a net moment of 2.0 μB per formula unit, has a gap that is 0.15 eV narrower.", "Without a U, the gap in r²SCAN of a compound with moments on an open d shell can be several times too narrow."]}, "run_times": {"this_property": ["HSE06 single point with band energies (24 atoms, 24 k-points, bands at 2 k-points, spin-polarised): 51 s on 32 vCPUs (Intel Xeon).", "r²SCAN single point with independent-particle optics (24 atoms, 80 k-points, 20-point k-mesh for the optics, 210 bands, k·p interpolation between the k-points, spin-polarised): 71 s on 16 vCPUs (Intel Xeon).", "r²SCAN single point with independent-particle optics (24 atoms, 80 k-points, 1 k-point for the optics, 44 empty bands, spin-polarised): 31 s on 16 vCPUs (Intel Xeon).", "Together these used 54 vCPU-minutes."]}}